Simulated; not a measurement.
{"material": "amorphous SiO₂/largely crystalline HfO₂ with an oxide layer of 50% C and 50% Dy", "family": "dipole layers between amorphous silica and largely crystalline hafnia", "design": {"dopant": "Dy", "codopant": "C", "share": 50}, "added_cations_1e14_per_cm2": {"C": 3.63, "Dy": 3.63}, "method": "Learned potentials made this structure. NEP89 quenched the two films, and PET-MAD relaxed them, and then, with every mass set to 25 u, melted the middle of the stack at 5000 K, held it at 3200 K for 4.5 ps, cooled it to 1400 K in 9 ps and then to 100 K, and relaxed it. r²SCAN in our DFT code at 500 eV (PAW, Γ point, dipole correction) then relaxed it for up to 12 steps, towards 0.12 eV/Å. Atoms tagged 0 stayed where the potentials put them, and those tagged 2 moved as one body. The undoped stacks' and crystalline oxides' values were calculated beforehand in our DFT code, with the same PAW files. A threshold shift is the vacuum step of a blank, which is the same stack with a layer of HfO₂, less this stack's. The learned potential is poor for open 4f shells, so it melted Y in place of Dy, and only the DFT relaxation tells the two apart. There Dy is trivalent, with its 4f electrons held in the core, so their levels are left out of the gap. In trials with C alone, no chain of bonds joined the silica to the hafnia in 12 of 16 cells. The shift of such a cell is that of two separate faces with the oxide between them, and not of a bonded gate stack. About half of the carbon was free CO₂.", "check_against_measurements": "This method missed its check: for six elements, differences between mean shifts were 0.32 V off, where 0.25 was allowed and predicting no change gives 0.44. That supports a large change's direction, and not its size. The other quantities are unchecked. No measured shift was compared for C. Measured with Dy alone, in other stacks: about −0.25 V from a 1 nm cap, of which an unknown share reached the interface (Van Elshocht et al., Journal of Vacuum Science and Technology B 27, 209, 2009).", "limits": "There is no silicon channel, gate metal or fixed charge, and the layer was put at the interface by hand. The potentials have no explicit long-range electrostatics. PET-MAD's energies favour large dipoles more than r²SCAN's do, so it probably exaggerates differences between layers. The slab's free faces can set its gap. The melt's height is fixed by an assumed volume for each oxide, which the added thickness mostly repeats.", "note": "This is one small glass. Its step scatters from glass to glass by 0.6 to 1.2 V, depending on the layer, so only the mean of many is a prediction. A state's shares are as our DFT code divides it among the atoms, and another division would give other shares.", "caution": "Some of these results are doubtful; see the notes after them.", "zero_of_the_shifts": "The blank only adds HfO₂ to HfO₂, which should shift nothing, yet its vacuum step lies 0.26 ± 0.05 V from that of the stack with no layer, for an unknown cause. So the zero of these shifts is unsure by about that much, and those from the blank were mostly more negative than the measured ones.", "threshold_shift_of_all_cells_V": {"mean": -0.302, "standard_error": 0.087, "cells": 124, "mean_from_the_stack_with_no_layer": -0.033}, "r2SCAN": {"vacuum_step_hafnia_less_silica_eV": -1.32, "slab_gap_eV": 4.426, "highest_filled_state_shares": {"O": 0.95, "Si": 0.03, "Hf": 0.0, "Dy": 0.02, "C": 0.0}, "lowest_empty_state_shares": {"O": 0.45, "Si": 0.0, "Hf": 0.51, "Dy": 0.03, "C": 0.01}, "threshold_shift_V": -0.357, "largest_force_left_eV_per_angstrom": 0.078, "dopants": {"C": {"effective_coordination_number": 2.47, "oxygen_bond_angstrom": 1.22, "share_of_its_oxygens_on_Si": 0.0, "share_of_its_oxygens_on_Hf": 0.5}, "Dy": {"effective_coordination_number": 4.78, "oxygen_bond_angstrom": 2.225, "share_of_its_oxygens_on_Si": 0.47, "share_of_its_oxygens_on_Hf": 0.47}}, "Si_O_Si_bridges": 44, "oxygens_on_one_Si": 8, "O_O_bonds": 0}, "structure_from_the_learned_potentials": {"cell_angstrom": [10.5, 10.5, 30.0], "elements": "O O O O Si O O Si Si Si O O Si O O O O Si Si O O O O O Si Si O Si O O O O O Si Si Si O Si Si Si Si O O O O O O Si O O O O O O O O O O Si Si Si O O Si O O Si O O O Si O O O Hf O O Hf O O O Hf O O Hf O Hf Hf O O O O Hf Hf Hf O O O Hf Hf O O O O O O O Hf Hf Hf Hf O O Hf Hf O O O O Hf O O Hf Hf O Hf O Hf O O O Hf O O O O O O Hf O O O O O Dy O O O C O O C O O O C O Dy O O O C O Dy Dy O", "tags": "0100101111100111011011101001101010000000011100100110101000010000011011102121121212222122211211122112222222111111122211111211211212121212222212111111111111111111111111", "positions_angstrom": [[6.782, 2.084, 7.522], [8.367, 8.837, 10.977], [2.41, 1.189, 8.32], [6.141, 0.869, 5.282], [3.991, 9.536, 11.695], [6.708, 7.78, 6.551], [6.831, 4.634, 14.289], [2.6, 4.882, 13.724], [9.627, 6.466, 9.166], [8.867, 10.282, 11.475], [5.087, 4.444, 17.157], [4.824, 8.987, 5.403], [7.979, 6.825, 6.969], [5.505, 2.485, 12.009], [4.873, 6.197, 9.732], [0.215, 7.206, 10.088], [10.348, 5.186, 8.204], [2.481, 0.361, 9.703], [8.23, 7.23, 11.434], [9.706, 1.882, 7.925], [3.896, 0.005, 10.372], [10.331, 9.938, 12.242], [8.5, 6.051, 10.301], [5.014, 4.557, 7.719], [6.141, 1.02, 11.591], [10.426, 5.354, 6.589], [1.465, 5.712, 6.137], [3.773, 4.516, 16.235], [2.039, 9.331, 9.392], [2.702, 5.34, 8.415], [3.194, 3.639, 12.796], [10.083, 3.88, 6.032], [2.062, 6.138, 12.925], [9.359, 0.531, 8.759], [7.016, 2.098, 5.909], [4.957, 0.007, 6.011], [5.346, 5.989, 5.461], [6.513, 0.741, 8.379], [1.21, 9.049, 8.043], [5.143, 7.518, 6.07], [9.977, 2.309, 6.378], [6.641, 7.132, 11.718], [1.409, 4.232, 14.67], [2.432, 9.583, 12.353], [9.336, 6.486, 6.093], [7.905, 10.429, 8.398], [5.267, 10.319, 12.323], [2.366, 6.455, 7.288], [0.948, 1.643, 6.043], [7.654, 0.65, 12.16], [6.215, 1.053, 9.953], [7.331, 5.355, 7.158], [1.57, 1.042, 10.873], [8.602, 1.874, 5.569], [4.028, 3.734, 10.172], [1.222, 7.476, 7.833], [6.362, 3.542, 5.509], [3.753, 7.246, 6.934], [2.174, 0.802, 6.723], [5.19, 6.633, 11.266], [5.979, 4.816, 6.439], [10.334, 9.829, 8.318], [5.356, 10.391, 7.608], [4.13, 4.898, 9.036], [1.809, 9.721, 6.695], [4.216, 7.938, 11.55], [4.458, 3.73, 11.768], [3.577, 0.885, 5.903], [9.391, 0.81, 10.33], [5.002, 5.237, 12.088], [1.267, 0.3, 12.297], [8.545, 7.534, 8.289], [7.638, 5.549, 22.891], [8.391, 7.763, 16.862], [2.386, 6.668, 23.188], [2.235, 6.709, 20.984], [9.66, 4.049, 20.637], [9.388, 1.416, 23.189], [7.432, 9.801, 20.259], [7.636, 8.075, 22.699], [9.263, 10.369, 17.432], [4.136, 4.084, 24.288], [4.128, 2.828, 22.705], [5.886, 8.04, 24.651], [2.386, 1.419, 23.189], [6.445, 6.654, 16.753], [5.888, 6.666, 23.183], [4.135, 9.333, 24.286], [2.389, 5.234, 24.718], [2.549, 5.257, 17.03], [8.226, 1.95, 18.842], [0.633, 8.074, 22.702], [7.783, 7.908, 20.567], [2.404, 0.248, 18.858], [4.216, 2.727, 20.509], [5.889, 5.232, 24.711], [0.634, 2.825, 22.706], [4.196, 7.093, 18.646], [4.632, 1.468, 16.789], [5.887, 1.417, 23.188], [9.387, 2.789, 24.659], [2.384, 8.041, 24.657], [5.886, 10.481, 24.714], [2.387, 10.483, 24.715], [4.136, 0.302, 22.895], [7.636, 2.824, 22.703], [7.127, 4.521, 19.483], [8.505, 1.651, 16.939], [7.818, 3.093, 20.556], [0.625, 2.562, 20.608], [3.908, 7.753, 20.519], [9.617, 8.686, 19.527], [3.712, 8.697, 15.068], [0.636, 9.33, 24.286], [7.637, 9.329, 24.284], [9.387, 10.479, 24.716], [0.782, 7.3, 16.138], [3.474, 9.549, 20.05], [5.873, 7.062, 20.942], [9.077, 0.117, 19.553], [9.315, 6.667, 21.11], [7.637, 0.3, 22.897], [10.296, 8.264, 17.648], [5.615, 5.557, 18.727], [9.386, 8.038, 24.654], [0.475, 5.735, 20.303], [4.442, 4.549, 19.979], [7.638, 4.083, 24.284], [6.007, 2.055, 21.003], [9.386, 5.232, 24.713], [0.571, 0.967, 19.309], [0.637, 4.081, 24.29], [2.469, 1.677, 21.002], [5.885, 2.792, 24.656], [0.044, 6.323, 18.456], [0.637, 0.298, 22.896], [0.639, 5.547, 22.897], [2.385, 2.792, 24.661], [9.388, 6.666, 23.184], [4.128, 8.077, 22.701], [1.557, 4.087, 19.837], [4.136, 5.551, 22.896], [9.302, 1.489, 21.102], [2.438, 0.905, 16.978], [0.415, 5.187, 16.444], [7.244, 7.157, 18.697], [9.152, 3.414, 12.578], [4.265, 0.377, 14.985], [9.999, 3.812, 11.89], [1.652, 8.987, 18.038], [9.263, 7.039, 12.645], [4.178, 9.748, 15.581], [8.748, 5.359, 15.362], [10.018, 2.809, 16.36], [3.794, 5.336, 14.816], [7.779, 5.014, 14.812], [0.357, 4.207, 11.222], [1.487, 2.094, 15.424], [6.601, 1.69, 16.436], [3.559, 2.94, 15.862], [4.551, 9.756, 16.852], [7.366, 7.222, 17.371], [4.129, 1.627, 18.771], [0.768, 7.564, 12.071], [2.932, 7.571, 16.848], [1.194, 1.181, 13.588]]}, "structure_after_r2SCAN": {"cell_angstrom": [10.5, 10.5, 30.0], "elements": "O O O O Si O O Si Si Si O O Si O O O O Si Si O O O O O Si Si O Si O O O O O Si Si Si O Si Si Si Si O O O O O O Si O O O O O O O O O O Si Si Si O O Si O O Si O O O Si O O O Hf O O Hf O O O Hf O O Hf O Hf Hf O O O O Hf Hf Hf O O O Hf Hf O O O O O O O Hf Hf Hf Hf O O Hf Hf O O O O Hf O O Hf Hf O Hf O Hf O O O Hf O O O O O O Hf O O O O O Dy O O O C O O C O O O C O Dy O O O C O Dy Dy O", "tags": "0100101111100111011011101001101010000000011100100110101000010000011011102121121212222122211211122112222222111111122211111211211212121212222212111111111111111111111111", "positions_angstrom": [[6.782, 2.084, 7.522], [8.441, 8.837, 10.972], [2.41, 1.189, 8.32], [6.141, 0.869, 5.282], [4.024, 9.536, 11.688], [6.708, 7.78, 6.551], [7.187, 5.164, 14.039], [2.734, 4.966, 13.667], [9.63, 6.458, 9.158], [8.913, 10.285, 11.477], [5.312, 4.588, 17.049], [4.824, 8.987, 5.403], [7.979, 6.825, 6.969], [5.563, 2.49, 12.003], [4.864, 6.206, 9.718], [0.224, 7.191, 10.079], [10.348, 5.186, 8.204], [2.493, 0.358, 9.704], [8.263, 7.229, 11.417], [9.706, 1.882, 7.925], [3.914, -0.014, 10.352], [10.372, 9.972, 12.265], [8.512, 6.039, 10.29], [5.014, 4.557, 7.719], [6.179, 1.02, 11.588], [10.426, 5.354, 6.589], [1.465, 5.712, 6.137], [3.991, 4.682, 16.134], [2.029, 9.332, 9.4], [2.702, 5.34, 8.415], [3.268, 3.661, 12.786], [10.083, 3.88, 6.032], [2.16, 6.162, 12.8], [9.359, 0.531, 8.759], [7.016, 2.098, 5.909], [4.957, 0.007, 6.011], [5.346, 5.989, 5.461], [6.513, 0.741, 8.379], [1.21, 9.049, 8.043], [5.143, 7.518, 6.07], [9.977, 2.309, 6.378], [6.671, 7.17, 11.669], [1.581, 4.373, 14.68], [2.473, 9.593, 12.362], [9.336, 6.486, 6.093], [7.905, 10.429, 8.398], [5.296, 10.325, 12.31], [2.366, 6.455, 7.288], [0.948, 1.643, 6.043], [7.691, 0.64, 12.162], [6.229, 1.05, 9.954], [7.331, 5.355, 7.158], [1.609, 1.05, 10.886], [8.602, 1.874, 5.569], [4.055, 3.726, 10.162], [1.222, 7.476, 7.833], [6.362, 3.542, 5.509], [3.753, 7.246, 6.934], [2.174, 0.802, 6.723], [5.222, 6.643, 11.243], [5.979, 4.816, 6.439], [10.334, 9.829, 8.318], [5.356, 10.391, 7.608], [4.13, 4.898, 9.036], [1.809, 9.721, 6.695], [4.251, 7.945, 11.54], [4.521, 3.732, 11.746], [3.577, 0.885, 5.903], [9.418, 0.814, 10.329], [5.083, 5.233, 12.048], [1.32, 0.318, 12.318], [8.545, 7.534, 8.289], [7.934, 5.767, 22.841], [8.696, 7.889, 16.826], [2.682, 6.886, 23.138], [2.534, 6.897, 20.936], [9.937, 4.254, 20.621], [9.684, 1.635, 23.139], [7.72, 10.006, 20.227], [7.932, 8.294, 22.649], [9.525, 10.555, 17.37], [4.432, 4.303, 24.238], [4.424, 3.046, 22.654], [6.183, 8.259, 24.6], [2.682, 1.638, 23.139], [6.834, 6.659, 16.702], [6.184, 6.885, 23.132], [4.432, 9.552, 24.235], [2.685, 5.452, 24.667], [2.816, 5.466, 16.953], [8.508, 2.15, 18.785], [0.929, 8.293, 22.651], [8.065, 8.111, 20.51], [2.688, 0.426, 18.837], [4.514, 2.898, 20.459], [6.186, 5.451, 24.661], [0.931, 3.044, 22.656], [4.502, 7.251, 18.59], [4.856, 1.679, 16.748], [6.184, 1.635, 23.137], [9.683, 3.008, 24.609], [2.68, 8.26, 24.607], [6.183, 10.699, 24.664], [2.684, 10.701, 24.665], [4.432, 0.52, 22.845], [7.932, 3.043, 22.653], [7.432, 4.705, 19.373], [8.737, 1.825, 16.884], [8.11, 3.3, 20.5], [0.91, 2.759, 20.556], [4.218, 7.924, 20.466], [9.893, 8.893, 19.478], [3.976, 8.863, 15.044], [0.932, 9.548, 24.236], [7.933, 9.548, 24.234], [9.684, 10.698, 24.666], [1.048, 7.481, 16.115], [3.781, 9.716, 20.007], [6.171, 7.255, 20.909], [9.353, 0.323, 19.501], [9.609, 6.886, 21.059], [7.934, 0.518, 22.847], [10.58, 8.473, 17.608], [5.893, 5.7, 18.617], [9.682, 8.256, 24.604], [0.766, 5.93, 20.282], [4.733, 4.704, 19.891], [7.934, 4.301, 24.234], [6.309, 2.259, 20.952], [9.682, 5.45, 24.663], [0.854, 1.132, 19.292], [0.934, 4.3, 24.24], [2.752, 1.883, 20.956], [6.182, 3.011, 24.605], [0.347, 6.538, 18.441], [0.934, 0.517, 22.846], [0.935, 5.765, 22.847], [2.682, 3.01, 24.611], [9.685, 6.884, 23.134], [4.424, 8.295, 22.651], [1.8, 4.275, 19.725], [4.432, 5.769, 22.846], [9.581, 1.699, 21.048], [2.664, 1.101, 16.966], [0.662, 5.356, 16.479], [7.472, 7.377, 18.638], [9.307, 3.375, 12.743], [4.49, 0.556, 14.957], [10.091, 3.765, 11.975], [1.934, 9.169, 18.012], [9.3, 7.025, 12.626], [4.415, 9.93, 15.558], [9.153, 5.576, 15.196], [10.265, 2.99, 16.37], [3.973, 5.448, 14.686], [8.162, 5.394, 14.598], [0.381, 4.147, 11.22], [1.679, 2.231, 15.389], [6.823, 1.855, 16.424], [3.741, 3.104, 15.801], [4.758, 9.947, 16.836], [7.682, 7.332, 17.332], [4.404, 1.795, 18.734], [0.802, 7.583, 12.04], [3.193, 7.765, 16.834], [1.295, 1.209, 13.601]]}, "notes_on_the_results": {"known_limit": "Where our DFT code holds a lanthanide's 4f shell in the core, it uses pslibrary's PAW files with an added f projector. That projector was set by agreement with VASP, so a repeat in VASP isn't wholly independent. "}, "run_times": ["melt and quench of 2 cells with the learned potential PET-MAD, 64 runs (166 atoms): 3,417 to 6,874 s each on 4 vCPUs (AMD EPYC, Intel Xeon).", "r²SCAN relaxation in our DFT code, 124 runs (166 atoms): 164 to 922 s each on 16 vCPUs (AMD EPYC, Intel Xeon).", "HSE06 single point in our DFT code, 4 runs (166 atoms): 474 to 797 s each on 16 vCPUs (AMD EPYC, Intel Xeon)."]}